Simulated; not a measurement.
{"formula": "Y3Pt2Ga9", "space_group": "Immm", "property": "electric field gradients and quadrupole couplings", "method": {"name": "r²SCAN", "program": "dft", "known_error": "These runs use's own PAW data, which differ from the ground state's."}, "notes": ["The gradients are for atoms at rest. Vzz is the tensor's principal value of largest size. A coupling is the size of eQVzz/h, for the isotope's tabulated quadrupole moment Q (Stone, IAEA, INDC(NDS)-0833, 2021). A site's number counts its element's sites in the structure's order.", "Spin–orbit coupling is left out, which can move the gradients at and beside Pt. In our tests it moved some heavy elements' by next to nothing, and Bi's in Bi₂Se₃ by over half.", "We haven't compared a gradient at Pt with measurement, so the known error doesn't cover it."], "caution": "Some of these results are doubtful; see the notes after them.", "values": {"sites": {"Y1": {"Vzz_1e21_V_per_m2": -0.87, "asymmetry": 0.41}, "Y2": {"Vzz_1e21_V_per_m2": -3.85, "asymmetry": 0.73}, "Pt": {"Vzz_1e21_V_per_m2": -1.07, "asymmetry": 0.13, "Vzz_axis": "along c"}, "Ga1": {"Vzz_1e21_V_per_m2": -7.74, "asymmetry": 0.63, "isotope": "69Ga", "quadrupole_coupling_size_MHz": 32.0, "highest_NQR_line_MHz": 17.0}, "Ga2": {"Vzz_1e21_V_per_m2": 4.67, "asymmetry": 0.26, "isotope": "69Ga", "quadrupole_coupling_size_MHz": 19.3, "highest_NQR_line_MHz": 9.77}, "Ga3": {"Vzz_1e21_V_per_m2": -4.3, "asymmetry": 0.62, "isotope": "69Ga", "quadrupole_coupling_size_MHz": 17.8, "highest_NQR_line_MHz": 9.44}}}, "structure": {"cell": {"a": 4.184, "b": 9.99, "c": 12.248}, "sites": [["Y", "2a", 0, 0, 0], ["Y", "4i", 0, 0, 0.3233], ["Pt", "4h", 0, 0.2287, 0.5], ["Ga", "2d", 0.5, 0, 0.5], ["Ga", "8l", 0, 0.2794, 0.1292], ["Ga", "8l", 0, 0.3748, 0.3312]], "relaxed_in": "r²SCAN", "starting_structure": "a calculated one from the Materials Project"}, "ground_state": {"method": "r²SCAN", "program": "dft", "energy_above_hull_meV_per_atom": 11, "magnetic_order": "none"}, "notes_on_the_results": {"notes": ["At Pt, a coarser mesh of k-points changes the gradient by 6%.", "By Löwdin's projections in the DFT code, Pt's d orbitals hold 8.98 electrons, and dxy + dx²−y² − (dxz + dyz)/2 − dz² is +0.08, with z along the axis of Vzz. These counts move charge from anions to cations, so they compare only between sites with like neighbours, and to about 0.03 electron. A positive imbalance makes Vzz more positive, but uneven p orbitals, which aren't counted, often outweigh it.", "The gradient at Pt is what is left of large parts that cancel.", "At Y1, Y2, Ga1, Ga2 and Ga3, a coarser mesh of k-points may change the gradient by up to a quarter, or by 0.04 × 10²¹ V/m² where it is small."]}, "run_times": {"this_property": ["r²SCAN single point with electric field gradients (14 atoms, 768 k-points): 55 s on 4 vCPUs (Intel Xeon).", "r²SCAN single point with electric field gradients on a coarser k-mesh as a check (14 atoms, 375 k-points): 66 s on 4 vCPUs (Intel Xeon).", "r²SCAN single point (14 atoms, 375 k-points): 13 s on 16 vCPUs (AMD EPYC).", "Together these used 12 vCPU-minutes."]}}